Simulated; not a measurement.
{"material": "amorphous Hf₀.₆Ga₀.₄O₁.₃₁N₀.₃₃ on SiGe₃", "family": "amorphous insulators on silicon, germanium and other cubic channels", "design": {"channel": "SiGe3", "host": "Hf", "guest": "Ga", "share": 0.4, "nitrogen": 0.2}, "what": "one periodic stack of amorphous Hf₀.₆Ga₀.₄O₁.₃₁N₀.₃₃ and SiGe₃(001), with two interfaces", "formula": "Ga20Hf30Ge64N20O76Si24", "method": "A stack is periodic, with two abrupt interfaces on SiGe₃(001), and has no native oxide, interlayer, hydrogen or fixed charge. The insulator has just enough extra anions to take the electrons of the faces' cut bonds. The channel is an unstrained, ordered cell of eight atoms, and not a random alloy. The insulator was melted and quenched between the faces by the learned potential PET-MAD, with every mass set to 25 u, under restraints that keep the channel whole, its back bonds free of anions, the anions apart and the film unpolarised. Then r²SCAN relaxed it for up to about eight steps at one k-point, with the channel's inner planes held, and lined up the two sides by the potentials at their atoms. The insulator's edges are medians over 6 cells of the glass alone, which PET-MAD quenched and r²SCAN relaxed. They are from PBE0 with 1/ε∞ of exact exchange, in one snapshot of PET-MAD's zero-point and 300 K vibrations. The channel's edges are HSE06's at r²SCAN's lattice, with the valence edge raised as spin–orbit coupling raises r²SCAN's. The code is our DFT code, but for the channel's lattice and spin–orbit shift and the glass's ε∞, which are VASP's.", "check_against_measurements": {"summary": "This method failed its check, against internal photoemission from one group on 12 channels and photoemission from seven groups on silicon. Between channels, a change in the insulator's conduction edge over the channel's valence edge was 0.68 eV off (root mean square), where 0.5 was allowed and predicting no change gives 0.70. A change of insulator was 0.69 eV off for electrons, against 0.64, and 0.87 for holes, against 0.92. Without silica, both were about twice as far off as predicting no change. Against internal photoemission, the conduction edges of insulators other than silica lay 0.5 eV too low on silicon, on average, and 0.5 eV too high on germanium. Barriers for holes were 0.7 eV too high on average, and Al₂O₃'s and HfO₂'s on silicon 0.9 to 2.3 eV too high. Nine of the alloy channels weren't compared, SiGe among them. The channel's gap, which the barrier for electrons subtracts, is unchecked, as are the density, the permittivity and the bonds.", "properties": {}}, "caveats": ["The potential feels no long-range field, and it sets where the ions near the interface end up, and so the interface's dipole. Melting eight pairs again in r²SCAN moved their mean barriers by up to 0.7 eV, and the standard errors leave that out.", "A stack has a gap if r²SCAN gives it over 0.3 eV at its one k-point. The others are averaged in, and the mean is unsound if they are the majority.", "By our own rule, a cell is partly crystallised if its cations' strongest Bragg peak is over half a perfect crystal's. Glassy ones have 0.15 to 0.4 of it, and some lie between.", "The hybrid's gaps of these glasses can miss those of real films by about 2 eV either way. Silica's is 9.9 eV against a measured 8.9 (Afanas'ev and Stesmans, 2000)."], "this_stack": {"electron_barrier_ev": 1.657, "hole_barrier_ev": 2.287, "r2scan_gap_at_one_k_point_ev": 0.156}, "mean_of_all_stacks": {"electron_barrier_ev": 1.472, "hole_barrier_ev": 2.472, "percent_with_a_gap": 80.0}, "partly_crystallised": false, "strongest_bragg_peak_of_the_cations": 0.195, "mean_atom_of_the_channel_faces": {"bonds_to_insulator_anions": 2.0, "bonds_to_insulator_cations": 0.188, "bonds_along_the_face": 0.0, "share_with_under_four_bonds": 0.062}, "largest_force_left_ev_angstrom": 0.107, "quench_ps": 14.4, "structure_from_learned_potential": {"lattice_angstrom": [[11.229, 0.0, 0.0], [0.0, 11.229, 0.0], [0.0, 0.0, 31.357]], "sites_fractional": [["Ge", 0.0158, 0.0352, 0.4543], ["Ge", 0.2276, 0.2429, 0.4496], ["Ge", 0.0413, 0.5274, 0.444], ["Ge", 0.3101, 0.7816, 0.4536], ["Ge", 0.5083, 0.993, 0.4371], ["Ge", 0.7248, 0.2294, 0.4497], ["Ge", 0.5353, 0.5249, 0.4438], ["Ge", 0.7265, 0.7632, 0.4486], ["Ge", 0.3721, 0.1329, 0.4037], ["Ge", 0.3812, 0.629, 0.4005], ["Ge", 0.8797, 0.1317, 0.4032], ["Ge", 0.8762, 0.6342, 0.4092], ["Si", 0.1311, 0.3775, 0.3996], ["Si", 0.1352, 0.8832, 0.4127], ["Si", 0.6351, 0.3789, 0.4015], ["Si", 0.6364, 0.8808, 0.3928], ["Si", 0.2487, 0.0005, 0.3614], ["Si", 0.2541, 0.5034, 0.358], ["Si", 0.7601, 0.0087, 0.3562], ["Si", 0.7587, 0.5039, 0.3601], ["Ge", 0.0017, 0.2568, 0.3576], ["Ge", 0.0094, 0.7581, 0.3635], ["Ge", 0.5025, 0.2556, 0.3593], ["Ge", 0.5039, 0.7523, 0.3555], ["Ge", 0.1264, 0.1236, 0.3133], ["Ge", 0.3736, 0.3764, 0.3133], ["Ge", 0.1264, 0.6236, 0.3133], ["Ge", 0.3736, 0.8764, 0.3133], ["Ge", 0.6264, 0.1236, 0.3133], ["Ge", 0.8736, 0.3764, 0.3133], ["Ge", 0.6264, 0.6236, 0.3133], ["Ge", 0.8736, 0.8764, 0.3133], ["Ge", 0.0014, 0.9986, 0.2676], ["Ge", 0.2486, 0.2514, 0.2676], ["Ge", 0.0014, 0.4986, 0.2676], ["Ge", 0.2486, 0.7514, 0.2676], ["Ge", 0.5014, 0.9986, 0.2676], ["Ge", 0.7486, 0.2514, 0.2676], ["Ge", 0.5014, 0.4986, 0.2676], ["Ge", 0.7486, 0.7514, 0.2676], ["Ge", 0.3736, 0.1236, 0.2228], ["Ge", 0.3736, 0.6236, 0.2228], ["Ge", 0.8736, 0.1236, 0.2228], ["Ge", 0.8736, 0.6236, 0.2228], ["Si", 0.1264, 0.3764, 0.2228], ["Si", 0.1264, 0.8764, 0.2228], ["Si", 0.6264, 0.3764, 0.2228], ["Si", 0.6264, 0.8764, 0.2228], ["Si", 0.2486, 0.9986, 0.1791], ["Si", 0.2486, 0.4986, 0.1791], ["Si", 0.7486, 0.9986, 0.1791], ["Si", 0.7486, 0.4986, 0.1791], ["Ge", 0.0014, 0.2514, 0.179], ["Ge", 0.0014, 0.7514, 0.179], ["Ge", 0.5014, 0.2514, 0.179], ["Ge", 0.5014, 0.7514, 0.179], ["Ge", 0.1264, 0.1236, 0.1343], ["Ge", 0.3736, 0.3764, 0.1343], ["Ge", 0.1264, 0.6236, 0.1343], ["Ge", 0.3736, 0.8764, 0.1343], ["Ge", 0.6264, 0.1236, 0.1343], ["Ge", 0.8736, 0.3764, 0.1343], ["Ge", 0.6264, 0.6236, 0.1343], ["Ge", 0.8736, 0.8764, 0.1343], ["Ge", 0.9961, 0.9954, 0.0867], ["Ge", 0.2512, 0.2513, 0.0905], ["Ge", 0.9928, 0.5033, 0.0874], ["Ge", 0.2495, 0.7504, 0.0862], ["Ge", 0.5032, 0.993, 0.0892], ["Ge", 0.7509, 0.2493, 0.0874], ["Ge", 0.5014, 0.4931, 0.0862], ["Ge", 0.752, 0.7503, 0.0857], ["Ge", 0.3642, 0.1121, 0.0486], ["Ge", 0.3714, 0.6167, 0.0405], ["Ge", 0.8538, 0.1074, 0.0406], ["Ge", 0.8628, 0.6132, 0.0358], ["Si", 0.1238, 0.3741, 0.0492], ["Si", 0.1214, 0.8736, 0.0414], ["Si", 0.6256, 0.3638, 0.0409], ["Si", 0.6398, 0.8907, 0.0432], ["Si", 0.2202, 0.0247, 0.0017], ["Si", 0.2168, 0.5064, 0.0013], ["Si", 0.7188, 0.0377, 0.9793], ["Si", 0.7049, 0.5064, 0.9903], ["Ge", 0.0128, 0.2275, 0.0091], ["Ge", 0.0177, 0.7286, 0.9944], ["Ge", 0.5018, 0.2149, 0.0029], ["Ge", 0.5269, 0.7409, 0.0053], ["Hf", 0.622, 0.9563, 0.8256], ["N", 0.6176, 0.5431, 0.8448], ["O", 0.5101, 0.0555, 0.8809], ["O", 0.052, 0.1072, 0.574], ["Hf", 0.0708, 0.5913, 0.684], ["Hf", 0.1368, 0.9548, 0.5846], ["O", 0.4338, 0.6988, 0.8118], ["O", 0.1169, 0.8662, 0.856], ["Ga", 0.8579, 0.036, 0.623], ["O", 0.6204, 0.6219, 0.9887], ["Ga", 0.0605, 0.8934, 0.6817], ["O", 0.33, 0.4632, 0.788], ["Hf", 0.5034, 0.6886, 0.8682], ["O", 0.1115, 0.0368, 0.7084], ["O", 0.2543, 0.8482, 0.7822], ["O", 0.658, 0.515, 0.754], ["O", 0.6161, 0.8485, 0.7704], ["O", 0.4303, 0.5634, 0.9066], ["O", 0.0685, 0.4823, 0.6292], ["O", 0.9336, 0.6105, 0.5506], ["Ga", 0.0782, 0.6689, 0.5326], ["Hf", 0.3823, 0.3991, 0.9172], ["Ga", 0.0491, 0.3078, 0.6246], ["Hf", 0.2737, 0.9402, 0.8429], ["O", 0.7373, 0.7126, 0.7031], ["O", 0.3585, 0.6854, 0.4982], ["O", 0.9454, 0.0198, 0.8985], ["N", 0.4362, 0.8817, 0.4713], ["O", 0.4525, 0.4761, 0.643], ["O", 0.4677, 0.1949, 0.644], ["O", 0.7034, 0.1072, 0.8502], ["O", 0.7796, 0.1431, 0.9457], ["O", 0.3736, 0.8465, 0.8833], ["N", 0.4444, 0.4019, 0.7224], ["O", 0.1075, 0.8256, 0.5446], ["Hf", 0.8971, 0.5417, 0.6048], ["O", 0.2884, 0.2154, 0.7919], ["O", 0.9857, 0.8494, 0.7809], ["Hf", 0.7817, 0.2485, 0.8139], ["O", 0.7559, 0.9158, 0.9545], ["Hf", 0.1421, 0.2216, 0.5356], ["O", 0.4011, 0.6949, 0.7173], ["O", 0.6751, 0.3507, 0.6793], ["N", 0.9454, 0.1713, 0.834], ["N", 0.9549, 0.6793, 0.6441], ["O", 0.0864, 0.2519, 0.8967], ["Ga", 0.043, 0.7299, 0.8827], ["O", 0.2982, 0.9829, 0.9607], ["N", 0.1372, 0.5994, 0.4792], ["O", 0.1895, 0.5671, 0.5597], ["O", 0.4628, 0.9573, 0.6329], ["Hf", 0.8028, 0.8227, 0.7558], ["O", 0.9927, 0.2966, 0.5215], ["O", 0.2701, 0.3717, 0.8679], ["N", 0.1372, 0.1232, 0.4757], ["O", 0.6165, 0.1033, 0.7088], ["O", 0.2198, 0.4368, 0.9539], ["Hf", 0.4363, 0.1752, 0.8307], ["O", 0.9851, 0.4928, 0.9003], ["O", 0.2079, 0.8856, 0.6399], ["O", 0.1958, 0.3209, 0.5921], ["N", 0.2487, 0.3353, 0.4962], ["Ga", 0.58, 0.3472, 0.5233], ["N", 0.4349, 0.0012, 0.8029], ["N", 0.7268, 0.249, 0.5082], ["O", 0.489, 0.235, 0.55], ["Hf", 0.6315, 0.1737, 0.9058], ["O", 0.9939, 0.9466, 0.6293], ["Hf", 0.2555, 0.4895, 0.61], ["Ga", 0.6514, 0.4301, 0.8883], ["Ga", 0.9851, 0.4913, 0.8429], ["O", 0.8321, 0.6792, 0.7874], ["O", 0.0984, 0.3804, 0.8106], ["Ga", 0.8829, 0.8758, 0.9215], ["O", 0.4976, 0.7288, 0.6345], ["N", 0.6146, 0.656, 0.465], ["O", 0.1277, 0.6138, 0.9899], ["Ga", 0.0355, 0.1764, 0.6857], ["Hf", 0.9633, 0.9686, 0.832], ["N", 0.5702, 0.0883, 0.9664], ["Hf", 0.4461, 0.9487, 0.9309], ["Hf", 0.9664, 0.3992, 0.7531], ["N", 0.5219, 0.3082, 0.8899], ["O", 0.2647, 0.6388, 0.6507], ["O", 0.3969, 0.5075, 0.5677], ["O", 0.3261, 0.1775, 0.7134], ["Hf", 0.7312, 0.0328, 0.5166], ["O", 0.7204, 0.5707, 0.6301], ["N", 0.9083, 0.4792, 0.6992], ["O", 0.8969, 0.8155, 0.8655], ["Hf", 0.5889, 0.8579, 0.6027], ["Hf", 0.9159, 0.1929, 0.9026], ["Ga", 0.8562, 0.2632, 0.5497], ["O", 0.579, 0.9932, 0.5596], ["O", 0.5, 0.7981, 0.9533], ["Hf", 0.1385, 0.212, 0.8365], ["Ga", 0.5114, 0.3351, 0.6721], ["Hf", 0.7397, 0.5285, 0.6948], ["O", 0.2798, 0.1096, 0.8653], ["O", 0.7106, 0.454, 0.9429], ["Ga", 0.8366, 0.7814, 0.6611], ["N", 0.4785, 0.4416, 0.488], ["O", 0.8986, 0.8817, 0.7036], ["Ga", 0.2213, 0.4907, 0.8305], ["Ga", 0.7389, 0.2071, 0.7023], ["O", 0.7519, 0.8922, 0.6261], ["O", 0.225, 0.454, 0.6915], ["O", 0.8036, 0.1059, 0.5733], ["O", 0.0885, 0.276, 0.7325], ["Hf", 0.1095, 0.7315, 0.7777], ["N", 0.9999, 0.7698, 0.9397], ["O", 0.2834, 0.0609, 0.5682], ["O", 0.8935, 0.0185, 0.4917], ["N", 0.5714, 0.2766, 0.8004], ["O", 0.8279, 0.2602, 0.7499], ["Hf", 0.4388, 0.8215, 0.7637], ["O", 0.1352, 0.0458, 0.804], ["N", 0.1055, 0.6205, 0.8376], ["O", 0.8648, 0.1354, 0.6714], ["O", 0.1229, 0.1242, 0.9872], ["O", 0.4151, 0.3124, 0.9717], ["O", 0.9658, 0.3012, 0.9608], ["N", 0.8599, 0.4308, 0.8096], ["O", 0.5694, 0.7251, 0.558], ["Hf", 0.2745, 0.3371, 0.7394], ["Ga", 0.7456, 0.5564, 0.8057], ["O", 0.8978, 0.3517, 0.5983], ["Hf", 0.4451, 0.1075, 0.5854], ["O", 0.7689, 0.3006, 0.8805], ["Ga", 0.3736, 0.5443, 0.6939], ["Hf", 0.5184, 0.4385, 0.784], ["Ga", 0.0763, 0.3919, 0.9297], ["O", 0.1225, 0.7592, 0.7113], ["Hf", 0.2562, 0.0457, 0.749], ["Hf", 0.5553, 0.5647, 0.5943], ["Hf", 0.3097, 0.5047, 0.5097], ["Ga", 0.5219, 0.7554, 0.5014], ["O", 0.6456, 0.4489, 0.5631], ["O", 0.6166, 0.8274, 0.8661], ["O", 0.627, 0.0884, 0.4633], ["N", 0.3783, 0.9399, 0.7133], ["O", 0.7028, 0.8606, 0.4954], ["O", 0.073, 0.5633, 0.7514], ["Ga", 0.468, 0.0723, 0.6886], ["O", 0.7964, 0.96, 0.8003], ["Hf", 0.3537, 0.8083, 0.6639]]}, "structure_after_r2scan": {"lattice_angstrom": [[11.229, 0.0, 0.0], [0.0, 11.229, 0.0], [0.0, 0.0, 31.357]], "sites_fractional": [["Ge", 0.011, 0.0376, 0.4554], ["Ge", 0.2253, 0.2449, 0.4504], ["Ge", 0.0389, 0.5254, 0.4449], ["Ge", 0.3121, 0.783, 0.454], ["Ge", 0.5078, 0.9944, 0.4376], ["Ge", 0.7197, 0.2303, 0.4508], ["Ge", 0.5348, 0.5247, 0.4455], ["Ge", 0.7238, 0.7643, 0.4492], ["Ge", 0.3709, 0.1338, 0.4045], ["Ge", 0.3804, 0.6271, 0.4009], ["Ge", 0.8747, 0.1322, 0.4036], ["Ge", 0.876, 0.6341, 0.4094], ["Si", 0.1292, 0.3774, 0.3995], ["Si", 0.132, 0.8839, 0.4129], ["Si", 0.6312, 0.3792, 0.4015], ["Si", 0.6348, 0.8802, 0.3931], ["Si", 0.2485, 0.0005, 0.362], ["Si", 0.2526, 0.5027, 0.358], ["Si", 0.7581, 0.0077, 0.3564], ["Si", 0.7574, 0.5034, 0.3607], ["Ge", 0.0002, 0.2555, 0.3581], ["Ge", 0.0096, 0.7572, 0.3634], ["Ge", 0.5013, 0.2542, 0.3592], ["Ge", 0.5028, 0.7518, 0.3561], ["Ge", 0.1264, 0.1236, 0.3133], ["Ge", 0.3736, 0.3764, 0.3133], ["Ge", 0.1264, 0.6236, 0.3133], ["Ge", 0.3736, 0.8764, 0.3133], ["Ge", 0.6264, 0.1236, 0.3133], ["Ge", 0.8736, 0.3764, 0.3133], ["Ge", 0.6264, 0.6236, 0.3133], ["Ge", 0.8736, 0.8764, 0.3133], ["Ge", 0.0014, 0.9986, 0.2676], ["Ge", 0.2486, 0.2514, 0.2676], ["Ge", 0.0014, 0.4986, 0.2676], ["Ge", 0.2486, 0.7514, 0.2676], ["Ge", 0.5014, 0.9986, 0.2676], ["Ge", 0.7486, 0.2514, 0.2676], ["Ge", 0.5014, 0.4986, 0.2676], ["Ge", 0.7486, 0.7514, 0.2676], ["Ge", 0.3736, 0.1236, 0.2228], ["Ge", 0.3736, 0.6236, 0.2228], ["Ge", 0.8736, 0.1236, 0.2228], ["Ge", 0.8736, 0.6236, 0.2228], ["Si", 0.1264, 0.3764, 0.2228], ["Si", 0.1264, 0.8764, 0.2228], ["Si", 0.6264, 0.3764, 0.2228], ["Si", 0.6264, 0.8764, 0.2228], ["Si", 0.2486, 0.9986, 0.1791], ["Si", 0.2486, 0.4986, 0.1791], ["Si", 0.7486, 0.9986, 0.1791], ["Si", 0.7486, 0.4986, 0.1791], ["Ge", 0.0014, 0.2514, 0.179], ["Ge", 0.0014, 0.7514, 0.179], ["Ge", 0.5014, 0.2514, 0.179], ["Ge", 0.5014, 0.7514, 0.179], ["Ge", 0.1264, 0.1236, 0.1343], ["Ge", 0.3736, 0.3764, 0.1343], ["Ge", 0.1264, 0.6236, 0.1343], ["Ge", 0.3736, 0.8764, 0.1343], ["Ge", 0.6264, 0.1236, 0.1343], ["Ge", 0.8736, 0.3764, 0.1343], ["Ge", 0.6264, 0.6236, 0.1343], ["Ge", 0.8736, 0.8764, 0.1343], ["Ge", 0.9953, 0.9949, 0.0868], ["Ge", 0.2517, 0.2511, 0.0918], ["Ge", 0.992, 0.5042, 0.0883], ["Ge", 0.2508, 0.7478, 0.087], ["Ge", 0.5049, 0.9914, 0.09], ["Ge", 0.7531, 0.2483, 0.0884], ["Ge", 0.501, 0.4936, 0.0867], ["Ge", 0.7513, 0.7491, 0.0855], ["Ge", 0.3664, 0.113, 0.05], ["Ge", 0.3705, 0.6148, 0.0397], ["Ge", 0.8572, 0.1116, 0.0399], ["Ge", 0.8629, 0.6109, 0.0349], ["Si", 0.1239, 0.3747, 0.0513], ["Si", 0.1213, 0.8696, 0.0428], ["Si", 0.627, 0.3627, 0.043], ["Si", 0.6393, 0.8906, 0.0424], ["Si", 0.2235, 0.02, 0.0053], ["Si", 0.2109, 0.507, 0.0035], ["Si", 0.7208, 0.0446, 0.9805], ["Si", 0.7028, 0.5014, 0.9916], ["Ge", 0.0196, 0.2289, 0.0105], ["Ge", 0.0167, 0.729, 0.9952], ["Ge", 0.5057, 0.2162, 0.0057], ["Ge", 0.527, 0.7384, 0.0059], ["Hf", 0.6204, 0.95, 0.8263], ["N", 0.6146, 0.5456, 0.8456], ["O", 0.5119, 0.0468, 0.8855], ["O", 0.0545, 0.1056, 0.5697], ["Hf", 0.0664, 0.5936, 0.6866], ["Hf", 0.1368, 0.9551, 0.5842], ["O", 0.4333, 0.7015, 0.814], ["O", 0.1163, 0.8721, 0.8569], ["Ga", 0.8551, 0.0388, 0.6238], ["O", 0.6234, 0.6201, 0.9912], ["Ga", 0.06, 0.8939, 0.6811], ["O", 0.3257, 0.4669, 0.7931], ["Hf", 0.5024, 0.6922, 0.8711], ["O", 0.1101, 0.0383, 0.7082], ["O", 0.2525, 0.8457, 0.7841], ["O", 0.6526, 0.5255, 0.7537], ["O", 0.6155, 0.8471, 0.7707], ["O", 0.4386, 0.5614, 0.9099], ["O", 0.0638, 0.4871, 0.6303], ["O", 0.9303, 0.6162, 0.5509], ["Ga", 0.0757, 0.6711, 0.5324], ["Hf", 0.3848, 0.4015, 0.92], ["Ga", 0.0423, 0.3148, 0.6267], ["Hf", 0.2771, 0.9432, 0.8439], ["O", 0.7371, 0.7157, 0.7039], ["O", 0.3577, 0.6871, 0.4985], ["O", 0.9297, 0.0301, 0.8975], ["N", 0.437, 0.8825, 0.4716], ["O", 0.4484, 0.4765, 0.644], ["O", 0.4643, 0.1951, 0.646], ["O", 0.6661, 0.1208, 0.8431], ["O", 0.7773, 0.1527, 0.946], ["O", 0.3711, 0.846, 0.8854], ["N", 0.4353, 0.4091, 0.724], ["O", 0.1083, 0.8271, 0.5436], ["Hf", 0.895, 0.5485, 0.6053], ["O", 0.2946, 0.2211, 0.7943], ["O", 0.9828, 0.8549, 0.7816], ["Hf", 0.7726, 0.2517, 0.8122], ["O", 0.7524, 0.9231, 0.9546], ["Hf", 0.1247, 0.2361, 0.535], ["O", 0.3956, 0.6982, 0.7181], ["O", 0.668, 0.354, 0.6808], ["N", 0.9402, 0.1782, 0.8337], ["N", 0.9545, 0.6841, 0.6448], ["O", 0.0999, 0.2144, 0.8983], ["Ga", 0.0401, 0.7411, 0.8835], ["O", 0.3006, 0.9777, 0.9642], ["N", 0.135, 0.5976, 0.48], ["O", 0.1864, 0.5716, 0.5603], ["O", 0.4668, 0.9563, 0.6351], ["Hf", 0.8016, 0.8276, 0.7565], ["O", 0.9767, 0.3102, 0.5206], ["O", 0.2429, 0.3897, 0.8777], ["N", 0.1274, 0.1323, 0.4756], ["O", 0.6159, 0.1035, 0.7097], ["O", 0.2255, 0.4299, 0.9585], ["Hf", 0.4506, 0.1744, 0.8302], ["O", 0.9752, 0.417, 0.8945], ["O", 0.2042, 0.8829, 0.6408], ["O", 0.1843, 0.3248, 0.592], ["N", 0.2437, 0.3392, 0.4964], ["Ga", 0.5718, 0.3461, 0.5246], ["N", 0.4375, 0.9955, 0.8039], ["N", 0.7188, 0.2471, 0.5094], ["O", 0.4816, 0.2335, 0.5511], ["Hf", 0.6258, 0.1739, 0.9066], ["O", 0.9948, 0.956, 0.6292], ["Hf", 0.2506, 0.4923, 0.6103], ["Ga", 0.6442, 0.4295, 0.8878], ["Ga", 0.9775, 0.4858, 0.8429], ["O", 0.8289, 0.686, 0.7889], ["O", 0.0992, 0.3812, 0.8095], ["Ga", 0.8803, 0.8847, 0.922], ["O", 0.4957, 0.728, 0.6353], ["N", 0.6124, 0.6572, 0.4655], ["O", 0.1256, 0.6132, 0.9882], ["Ga", 0.0334, 0.1779, 0.6862], ["Hf", 0.9593, 0.9763, 0.833], ["N", 0.5705, 0.0906, 0.9696], ["Hf", 0.4473, 0.9445, 0.9338], ["Hf", 0.9621, 0.3991, 0.7539], ["N", 0.5113, 0.3036, 0.8872], ["O", 0.263, 0.6393, 0.6514], ["O", 0.3923, 0.5074, 0.5684], ["O", 0.3207, 0.1837, 0.7156], ["Hf", 0.7282, 0.0348, 0.518], ["O", 0.7174, 0.5746, 0.6302], ["N", 0.904, 0.4828, 0.7006], ["O", 0.8953, 0.8226, 0.8662], ["Hf", 0.589, 0.856, 0.6039], ["Hf", 0.9148, 0.2107, 0.9032], ["Ga", 0.8442, 0.2713, 0.5513], ["O", 0.5801, 0.9919, 0.5609], ["O", 0.505, 0.7909, 0.9525], ["Hf", 0.1382, 0.2106, 0.8363], ["Ga", 0.5036, 0.3372, 0.6746], ["Hf", 0.7353, 0.5316, 0.6952], ["O", 0.2905, 0.112, 0.864], ["O", 0.701, 0.4468, 0.944], ["Ga", 0.8351, 0.7844, 0.6621], ["N", 0.4752, 0.4431, 0.4891], ["O", 0.8987, 0.8855, 0.7038], ["Ga", 0.2118, 0.4963, 0.8332], ["Ga", 0.7352, 0.2102, 0.702], ["O", 0.751, 0.895, 0.6269], ["O", 0.2149, 0.4589, 0.6945], ["O", 0.801, 0.1104, 0.5742], ["O", 0.085, 0.2732, 0.7341], ["Hf", 0.1039, 0.7354, 0.7795], ["N", 0.9956, 0.7754, 0.9407], ["O", 0.2909, 0.045, 0.5719], ["O", 0.8902, 0.0203, 0.4927], ["N", 0.5699, 0.2914, 0.7978], ["O", 0.8248, 0.2621, 0.7491], ["Hf", 0.4364, 0.8227, 0.765], ["O", 0.1361, 0.049, 0.8044], ["N", 0.0908, 0.6196, 0.8417], ["O", 0.8618, 0.139, 0.6717], ["O", 0.1284, 0.1214, 0.9917], ["O", 0.4324, 0.3218, 0.9731], ["O", 0.9848, 0.2969, 0.9608], ["N", 0.8523, 0.4335, 0.8085], ["O", 0.5667, 0.7241, 0.5589], ["Hf", 0.2678, 0.3412, 0.743], ["Ga", 0.7407, 0.5618, 0.8055], ["O", 0.8928, 0.3564, 0.5998], ["Hf", 0.4462, 0.1049, 0.5874], ["O", 0.7567, 0.2979, 0.8791], ["Ga", 0.3658, 0.5469, 0.6944], ["Hf", 0.5126, 0.4511, 0.7848], ["Ga", 0.1067, 0.3663, 0.9241], ["O", 0.1176, 0.7612, 0.7134], ["Hf", 0.2529, 0.0495, 0.7487], ["Hf", 0.5508, 0.5632, 0.5952], ["Hf", 0.306, 0.5072, 0.5101], ["Ga", 0.5222, 0.7571, 0.5028], ["O", 0.6408, 0.445, 0.5646], ["O", 0.6201, 0.8232, 0.8681], ["O", 0.6257, 0.0879, 0.4635], ["N", 0.3751, 0.9421, 0.714], ["O", 0.6994, 0.861, 0.4959], ["O", 0.0668, 0.5667, 0.7539], ["Ga", 0.4681, 0.0704, 0.6893], ["O", 0.7932, 0.965, 0.8023], ["Hf", 0.352, 0.8086, 0.6646]]}, "definitions": "The barrier for holes is the channel's valence edge less the insulator's, and that for electrons is the insulator's conduction edge less the channel's. By our own rule, the glass's valence edge passes over one filled level for every 20 anions, which in oxides usually puts it 0.2 to 0.7 eV under the highest, and with nitrogen can put it further. Its conduction edge passes over up to as many empty levels that are spread over fewer than ten atoms.", "run_times": ["r²SCAN and HSE06 on the channel's crystal in our DFT code (8 atoms): 227 s on 16 vCPUs (AMD EPYC).", "melt, quench and vibrations of the glass with PET-MAD, 6 runs (111 atoms): 2,566 to 2,817 s each on 4 vCPUs (AMD EPYC).", "r²SCAN relaxation of the glass in our DFT code, 6 runs (111 atoms): 269 to 563 s each on 16 vCPUs (Intel Xeon).", "levels of the glass in our DFT code, once with HSE06 and twice with dielectric-dependent PBE0, 6 runs (111 atoms): 562 to 1,971 s each on 16 vCPUs (AMD EPYC, Intel Xeon).", "melt and quench of the insulator on the channel with PET-MAD, 10 runs (234 atoms): 427 to 1,447 s each on 16 vCPUs (AMD EPYC, Intel Xeon).", "r²SCAN relaxation of the stack in our DFT code, 10 runs (234 atoms): 236 to 748 s each on 16 vCPUs (AMD EPYC, Intel Xeon)."]}